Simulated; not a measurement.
{"formula": "Ti3MnIr2", "space_group": "P4/mmm", "property": "orbital make-up of the electronic states", "method": {"name": "r²SCAN, with Löwdin's projections of the states", "program": "our DFT code", "known_error": "In our tests on 61 crystals, our DFT code and VASP agreed within 0.05 eV on a centre and 1 point on a share nine times in ten, but another choice of orbitals often changes a share by 10 to 60% of itself, and typically moves a centre by 0.1 eV, or by 0.3 for an early metal's d and 0.7 for a metal's p."}, "notes": ["Our DFT code projects the states on free atoms' orbitals, made orthogonal by Löwdin's method, and our own script averages over energy, so counts and shares are approximate.", "A shell's centre is the mean energy of the middle 80% of its filled states, over all its element's atoms, and its marks are the means around their 10% and 90% points. Its count includes its share of the bonds, so a formally empty shell has one too.", "Energies are from the Fermi level, and states are counted down to −12 eV, or −17 for Ti 3d. A shell may have gaps between its marks, so its centre is a mean and needn't be a level. Weight in a distant band can pull a mark far out, and the centre too.", "Densities of states are of both spins, and are converged to about 5%, except beside narrow peaks and in dips. Those at the Fermi level are averaged over about 0.1 eV, so beside a steep edge they take in its tail.", "The rest of the states lies in shells that aren't named, such as most elements' outer s, or in no orbital, as between the atoms. Most metals' empty p shells aren't projected on, so their neighbours' counts and shares take in part of that weight.", "These states are calculated without spin–orbit coupling, which would split Ir 5d."], "structure": {"cell": {"a": 3.049, "c": 9.163}, "sites": [["Ti", "1a", 0, 0, 0], ["Ti", "2g", 0, 0, 0.347], ["Mn", "1d", 0.5, 0.5, 0.5], ["Ir", "2h", 0.5, 0.5, 0.1695]], "relaxed_in": "r²SCAN", "starting_structure": "a calculated one from the Alexandria database"}, "values": {"filled_shells": {"Ti 3d": {"electrons_per_atom": 2.9, "centre_eV": -2.99, "lower_mark_eV": -5.5, "upper_mark_eV": -1.0}, "Mn 3d": {"electrons_per_atom": 6.0, "centre_eV": -1.93, "lower_mark_eV": -3.3, "upper_mark_eV": -1.1}, "Ir 5d": {"electrons_per_atom": 8.0, "centre_eV": -4.2, "lower_mark_eV": -5.8, "upper_mark_eV": -2.4}}, "states_at_the_fermi_level_per_eV_per_atom": 0.75, "mean_states_per_eV_per_atom_in_ranges_from_the_fermi_level": {"−1.5 to 0 eV": 0.49, "−0.3 to 0 eV": 0.38, "0 to 0.3 eV": 1.19, "0 to 1.5 eV": 1.68}, "shares_at_the_fermi_level_percent": {"Ti 3d": 50, "Ir 5d": 38, "Mn 3d": 5, "the rest": 7}, "states_at_the_fermi_level_per_eV_per_atom_of_its_element": {"Ti 3d": 0.75, "Mn 3d": 0.21, "Ir 5d": 0.85}}, "ground_state": {"method": "r²SCAN", "program": "our DFT code", "energy_above_hull_meV_per_atom": 48, "magnetic_order": "none"}, "notes_on_the_results": {"notes": ["Within 1.5 eV of the Fermi level the density of states, per eV and atom and averaged over about 0.1 eV, is highest (2.23) at +1.00 eV. Within 1.5 eV of the Fermi level it is lowest (0.18) at −0.70 eV."]}, "run_times": {"this_property": ["Our DFT code, r²SCAN single point with density of states (6 atoms, 576 k-points, 3,087-point k-mesh for the density of states): 29 s on 4 vCPUs (AMD EPYC)."]}}